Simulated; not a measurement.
{"formula": "Pr2CoPtO6", "space_group": "P2_1/c", "property": "band gap and magnetic moments under pressure", "method": {"name": "r²SCAN+U (U = 2.3 eV on Co), from cells of slightly less and more volume with the shape and atoms relaxed, at 0 K", "program": "our DFT code", "known_error": "In our tests of r²SCAN on nine mostly stiff crystals without moments, the gap's dE/d ln V was on average 1.0 eV from the measured one and its dE/dP 7 meV per GPa, though a soft crystal's error per GPa can be many times that, and those tests say nothing of a magnet's slopes; none of those tests used our PAW files with 4f in the core."}, "notes": ["With 4f held in the core, the band edges are those of the other electrons, and the real crystal may have a 4f level between them.", "The slopes leave out spin–orbit coupling, which can change them.", "The remaining notes are on the crystal's structure and ground state.", "Pr is calculated as trivalent, with its 4f electrons held in the core, so their moment and levels are left out. Its PAW file is pslibrary's, regenerated with an added f projector that was set by agreement with VASP.", "Pr's filled 4f level can really lie above the anions' bands, and narrow the gap greatly.", "VASP's runs for spin–orbit coupling didn't start from the ground state's filling of the orbitals, and with a U they may have ended in others.", "In our tests on oxides, the gap in r²SCAN with a U missed measured ones by 0.5 eV on average, and was about as often too wide as too narrow.", "The ground state's values with spin–orbit coupling are our DFT code's without it, plus the changes that VASP finds in r²SCAN+U, since our DFT code can't add it with our PAW files that hold 4f electrons in the core.", "r²SCAN+U can choose the wrong magnetic order, or give one to a crystal that really has none."], "structure": {"cell": {"a": 5.492, "b": 5.784, "c": 9.585, "beta": 124.94}, "sites": [["Pr", "4e", 0.2671, 0.0617, 0.7501], ["Co", "2a", 0, 0, 0], ["Pt", "2d", 0.5, 0, 0.5], ["O", "4e", 0.1574, 0.0275, 0.2515], ["O", "4e", 0.2492, 0.6983, 0.0478], ["O", "4e", 0.3561, 0.2073, 0.0502]], "relaxed_in": "r²SCAN+U (U = 2.3 eV on Co)", "starting_structure": "a calculated one from the Open Quantum Materials Database"}, "values": {"gap_slope_with_pressure_meV_per_GPa": 8.2, "gap_slope_with_log_volume_eV": -1.44, "least_direct_gap_slope_with_log_volume_eV": -2.94, "log_moment_slope_with_log_volume": 0.09, "hydrostatic_bulk_modulus_GPa": 176}, "ground_state": {"method": "r²SCAN+U", "program": "our DFT code", "energy_above_hull_meV_per_atom": 0, "band_gap_eV": 2.25, "band_gap_with_spin_orbit_eV": 2.21, "magnetic_order_without_4f_moments": "antiferromagnetic"}, "notes_on_the_results": {"notes": ["With 2% less and more volume (steps of 0.02 in ln V), and the shape and atoms relaxed, in the same magnetic order, the pressure changes by +3.67 and −3.35 GPa, which is a bulk modulus of 176 GPa. Each 1% of volume changes a by 0.33%, b by 0.38% and c by 0.29%, and the angles too.", "The r²SCAN+U gap changes by +27 meV when squeezed and by −30 meV when stretched, so dE/d ln V is −1.44 eV and dE/dP is 8.2 meV per GPa.", "The least direct gap changes by +59 meV when squeezed and by −59 meV when stretched, so its dE/d ln V is −2.94 eV and its dE/dP is 16.7 meV per GPa.", "The integral of the spin density's size, which is 0.30 μB per atom, changes by −0.19% when squeezed and by +0.17% when stretched, so d ln m/d ln V is 0.09."]}, "run_times": {"this_property": ["Our DFT code, r²SCAN+U relaxation in a fixed cell, 9 runs (40 atoms, 80 k-points, spin-polarised): from 67 s (3 steps) to 7.5 min (4 steps) on 16 vCPUs, summing to 41 min.", "Our DFT code, r²SCAN+U single point with band energies, 3 runs (40 atoms, 80 k-points, spin-polarised): from 46 s (bands at 36 k-points) to 3.2 min (bands at 72 k-points) on 16 vCPUs, summing to 5.0 min.", "Together these used 12 vCPU-hours."]}}